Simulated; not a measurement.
{"formula": "CsCeCdSe3", "space_group": "Cmcm", "property": "relaxed structure and ground state", "method": {"name": "RPBE", "program": "dft", "in_general": "The crystal is relaxed with density functional theory in a plane-wave PAW code, using RPBE, a GGA functional, with spin. DFT starts from a learned potential's guess (PET-MAD or PET-OMat) where that lies near the starting structure, and from the starting structure too where the guess goes far. A few collinear magnetic orders are tried wherever a moment survives, and the relaxation keeps the starting symmetry unless such an order lowers it. All this is at 0 K, for perfectly ordered crystals, without zero-point energy, spin–orbit coupling, a Hubbard U or long-range dispersion forces."}, "notes": ["Ce's 4f electrons are in the valence. Functionals often place such levels poorly, and we haven't tested RPBE on them."], "values": {"volume_Å3_per_atom": 37.36, "density_g_per_cm3": 4.61, "formation_energy_eV_per_atom": -1.347, "band_gap_eV": 0.45, "least_direct_gap_eV": 0.45, "magnetic_order": "antiferromagnetic", "net_spin_moment_μB_per_formula_unit": 0.0, "largest_atomic_spin_moment_μB": 1.01}, "structure": {"cell": {"a": 4.523, "b": 16.869, "c": 11.753}, "sites": [["Cs", "4c", 0, 0.2546, 0.25], ["Ce", "4a", 0, 0, 0], ["Cd", "4c", 0, 0.5348, 0.25], ["Se", "4c", 0, 0.9404, 0.25], ["Se", "8f", 0, 0.3856, 0.5553]], "relaxed_in": "RPBE", "starting_structure": "a measured one from the Crystallography Open Database", "before_relaxation": {"space_group": "Cmcm", "cell": {"a": 4.388, "b": 15.758, "c": 11.424}, "sites": [["Cs", "4c", 0, 0.2578, 0.25], ["Ce", "4a", 0, 0, 0], ["Cd", "4c", 0, 0.5401, 0.25], ["Se", "4c", 0, 0.9396, 0.25], ["Se", "8f", 0, 0.3764, 0.5535]]}}, "measured": ["Measured at 153 K: a = 4.388 Å, b = 15.758 Å and c = 11.424 Å (Mitchell et al., Inorganic Chemistry, 2003; COD 4313789). The relaxed volume is 13.5% larger. In the measured cell, the relaxed fractional coordinates put every atom within 0.15 Å of its measured place."], "notes_on_the_results": {"notes": ["Relaxed CsCeCdSe₃: space group Cmcm, 12 atoms in the primitive cell, 37.36 Å³ per atom, 4.61 g/cm³", "Neighbours: Cs has 8 Se (2 at 3.86, 4 at 3.99 and 2 at 4.21 Å). Ce has 6 Se (4 at 3.04 and 2 at 3.11 Å) [CeSe₆ octahedron, angles 84 to 96°]. Cd has 4 Se (2 at 2.65 and 2 at 2.77 Å) [CdSe₄ tetrahedron, angles 107 to 119°]. Se1 has 2 Cd at 2.77 Å (110° apart), 2 Ce at 3.11 Å and 2 Cs at 3.86 Å. Se2 has 1 Cd at 2.65 Å, 2 Ce at 3.04 Å and 3 Cs (2 at 3.99 and 1 at 4.21 Å). The shortest Ce–Cd distance is 3.75 Å.", "Formation energy: −1.347 eV per atom, from bcc Cs (space group Im-3m), fcc Ce (space group Fm-3m), hcp Cd (space group P6_3/mmc) and trigonal Se (space group P3_121).", "Magnetism: undecided, since the lowest states are too close to rank with confidence. One has a net moment of 1.0 μB per formula unit, and the results here are for another, which is antiferromagnetic, with no net moment. Spins are opposed in all of the Ce–Ce pairs at 4.52 Å and in all at 5.88 Å. The spins form alternating (112) layers, 3.5 Å apart. The pairs that Se bridges at over 140° are Ce–Se–Ce at 5.88 Å (142°), all opposed. The moments within atomic spheres, whose radii are about 0.4 of each atom's shortest bond and so grow with it, are Ce ±1.01 μB.", "This is the lowest state found from ten collinear starts. On the structure relaxed from parallel spins, rougher runs with fewer k-points give the states these energies in meV per Ce, by the share of Ce–Ce pairs that are opposed: this order (all at 4.52 Å, all at 5.88 Å and half at 8.73 Å), −0.5; all at 4.52 Å, half at 5.88 Å and half at 8.73 Å, −0.4; all at 4.52 Å, none at 5.88 Å and half at 8.73 Å, −0.3; none at 4.52 Å, all at 5.88 Å and none at 8.73 Å, −0.1; parallel, 0. With the full k-points, and relaxed only where that promised a gain, this state lies 0.4 meV per Ce below parallel spins. This order promised next to none, so its structure is the one to which the parallel start relaxed. The gap depends on the order: in RPBE and on the same k-points, the other state, with a net moment of 1.0 μB per formula unit, has a gap that is 0.12 eV narrower. The list leaves out further states, from −0.1 up.", "Band gap (RPBE): 0.45 eV, direct. That is in the zone of the magnetic cell, which is twice as large as the crystal's primitive cell and folds its bands."]}, "run_times": {"this_calculation": ["RPBE single point, 10 runs: from 12 s (12 atoms, 48 k-points, light settings) to 3.0 min (12 atoms, 128 k-points, spin-polarised) on 4 vCPUs, summing to 13 min.", "RPBE single point, 3 runs (24 atoms, 24 k-points, spin-polarised, light settings): 11 to 26 s each on 16 vCPUs (AMD EPYC), summing to 63 s.", "RPBE relaxation, 5 runs (spin-polarised): from 31 s (12 atoms, 144 k-points, 2 steps) to 91 s (24 atoms, 72 k-points, 2 steps) on 16 vCPUs (AMD EPYC), summing to 5.3 min.", "RPBE single point with band energies, 2 runs (24 atoms, 72 k-points, spin-polarised): 1.8 min (bands at 81 k-points) and 2.5 min (bands at 62 k-points) on 16 vCPUs (AMD EPYC).", "Together these used 3.7 vCPU-hours."]}}